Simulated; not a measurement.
{"formula": "CsSbF6", "space_group": "R-3", "property": "point defect", "of": {"defect": "F vacancy"}, "method": {"name": "DD-RSH-CAM supercell at one k-point, with the atoms held where r²SCAN left them after a search in PBEsol, and corrected for its size", "program": "VASP 6.6.1, with our DFT code for the band gap and the permittivities, and pydefect 0.10.1 for the correction", "known_error": "Seven anion vacancies' levels were 0.2 eV from measured ones on average."}, "notes": ["Charges from +1 to −1 were calculated, in a supercell of 48 atoms whose images lie 9.5 Å apart. There, at one mean-value k-point, away from Γ, VASP relaxed five defect structures with PBEsol, and then, with r²SCAN, the best at each charge that the defect held. A relaxation stops, often at its first step in the second functional, once it is predicted to gain under 4 meV more in the first or 8 meV in the second, and that gain is counted. One that runs out of steps may have up to 50 meV left. The size correction (after Kumagai and Oba) uses a static permittivity of 4.6 to 4.8 by axis.", "VASP then ran DD-RSH-CAM on three of the defect's structures and on the perfect cell, with the atoms held. Those are the states that were stable in r²SCAN or might become so, and the hybrid hasn't tested any other charge. The valence-band top is the perfect cell's highest level, moved by r²SCAN's step from its k-point to the true top, and the gap of 12.4 eV is DD-RSH-CAM's by our DFT code. These values leave out spin–orbit coupling, which hardly changes the ground state's gap. DD-RSH-CAM's share of exact exchange falls from 100% at short range to 49% at long range, which is the inverse of the crystal's electronic permittivity, and is half way between at 0.3 Å.", "In our tests on seven alkali halides, DD-RSH-CAM's gap was within 0.45 eV of the measured one in five, and 0.8 and 1.3 eV too wide in the two fluorides. So this gap may be too wide, and levels may lie nearer one edge or both than is given.", "The remaining notes are on the crystal's structure and ground state.", "The gap of a halide in r²SCAN is typically 25 to 35% too narrow, by our tests."], "caution": "Some of these results are doubtful; see the notes after them.", "structure": {"cell": {"a": 7.867, "c": 8.088}, "sites": [["Cs", "3a", 0, 0, 0], ["Sb", "3b", 0, 0, 0.5], ["F", "18f", 0.051, 0.2156, 0.6376]], "relaxed_in": "r²SCAN", "starting_structure": "a measured one from the Crystallography Open Database"}, "values": {"host_band_gap_eV": 12.42, "stable_charges": [1, 0, -1], "transition_levels": [{"charges": "+1/0", "above_valence_band_eV": 7.97, "below_conduction_band_eV": 4.45}, {"charges": "0/-1", "above_valence_band_eV": 9.34, "below_conduction_band_eV": 3.08}]}, "ground_state": {"method": "r²SCAN", "program": "our DFT code", "energy_above_hull_meV_per_atom": 0, "magnetic_order": "none"}, "notes_on_the_results": {"notes": ["As the Fermi level rises through the gap, the defect's charge goes from +1 to 0, then −1. (+1/0) lies 7.97 eV above the valence-band top and 4.45 eV below the conduction-band bottom. (0/−1) lies 9.34 eV above the valence-band top and 3.08 eV below the conduction-band bottom.", "Counting from the valence-band top, the study from r²SCAN's energies, in HSE06's gap of 7.9 eV, has (+1/0) at 4.36 eV; (0/−1) at 5.83 eV. That puts (+1/0) 3.50 eV and (0/−1) 2.02 eV below HSE06's conduction-band bottom.", "At a charge of +1, its nearest Sb (at first 1.90 Å away) moves about 0.3 Å outwards. At a charge of 0, with one unpaired electron and 45% of the atoms' spin on one Sb, its nearest Sb (at first 1.90 Å away) moves about 0.1 Å inwards. At a charge of −1, its nearest Sb (at first 1.90 Å away) moves about 0.35 Å inwards.", "At a charge of −1, DD-RSH-CAM leaves a force of 2.9 eV/Å, net of any in the perfect cell, on an atom, so that state might gain up to some tenths of an eV by relaxing."]}, "run_times": {"this_property": ["Our DFT code, r²SCAN DFPT permittivity and Born charges with their ground state (8 atoms, 81 k-points, further k-points of its own for the field's response): 5 s on 16 vCPUs (AMD EPYC).", "Our DFT code, RPA@r²SCAN dielectric matrix at one q-point with its ground state (8 atoms, 4 k-points, 1,297 empty bands, 150 eV screening cutoff): 9 s on 16 vCPUs (Intel Xeon).", "Our DFT code, DD-RSH-CAM single point (8 atoms, 54 k-points): 24 s on 16 vCPUs (Intel Xeon).", "Our DFT code, DD-RSH-CAM's screened stand-in single point with band energies (8 atoms, 54 k-points, bands at 1 k-point): 25 s on 16 vCPUs (Intel Xeon).", "Our DFT code, r²SCAN single point (8 atoms, 81 k-points): 8 s on 4 vCPUs (Intel Xeon).", "Our DFT code, HSE06 single point with band energies (8 atoms, 54 k-points, bands at 1 k-point): 19 s on 16 vCPUs (AMD EPYC).", "Our DFT code, r²SCAN single point with band energies (8 atoms, 128 k-points, bands at 4 k-points): 13 s on 4 vCPUs (Intel Xeon).", "Our DFT code, r²SCAN DFPT Γ-point phonons, permittivity and Born charges with their ground state (8 atoms, 81 k-points, further k-points of its own for the field's response): 20 s on 16 vCPUs (AMD EPYC).", "pydefect, finite-size charge corrections, 6 runs: 2 to 3 s each on 4 vCPUs, summing to 13 s.", "Its runs, timed or not, include those on the perfect crystal, and the semilocal search for the defect's structures."]}}